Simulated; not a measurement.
{"material": "amorphous SiO₂/largely crystalline HfO₂ with an oxide layer of 75% Nb and 25% Sc", "family": "dipole layers between amorphous silica and largely crystalline hafnia", "design": {"dopant": "Sc", "codopant": "Nb", "share": 75}, "added_cations_1e14_per_cm2": {"Nb": 5.44, "Sc": 1.81}, "method": "Learned potentials made this structure. NEP89 quenched the two films, and PET-MAD relaxed them, and then, with every mass set to 25 u, melted the middle of the stack at 5000 K, held it at 3200 K for 4.5 ps, cooled it to 1400 K in 9 ps and then to 100 K, and relaxed it. r²SCAN at 500 eV (PAW, Γ point, dipole correction) then relaxed it for up to 12 steps, towards 0.12 eV/Å. Atoms tagged 0 stayed where the potentials put them, and those tagged 2 moved as one body. The undoped stacks' and crystalline oxides' values were calculated beforehand in the DFT code, with the same PAW files. A threshold shift is the vacuum step of a blank, which is the same stack with a layer of HfO₂, less this stack's.", "check_against_measurements": "This method missed its check: for six elements, differences between mean shifts were 0.32 V off, where 0.25 was allowed and predicting no change gives 0.44. That supports a large change's direction, and not its size. The other quantities are unchecked. No measured shift was compared for Nb. Measured with Sc alone, in other stacks: −0.05 V for a whole film of its oxide, with fixed charge taken out (Adachi et al., ECS Transactions 11(4), 157, 2007).", "limits": "There is no silicon channel, gate metal or fixed charge, and the layer was put at the interface by hand. The potentials have no explicit long-range electrostatics. PET-MAD's energies favour large dipoles more than r²SCAN's do, so it probably exaggerates differences between layers. The slab's free faces can set its gap. The melt's height is fixed by an assumed volume for each oxide, which the added thickness mostly repeats.", "note": "This is one small glass. Its step scatters from glass to glass by 0.6 to 1.2 V, depending on the layer, so only the mean of many is a prediction. A state's shares are as the DFT code divides it among the atoms, and another division would give other shares.", "zero_of_the_shifts": "The blank only adds HfO₂ to HfO₂, which should shift nothing, yet its vacuum step lies 0.26 ± 0.05 V from that of the stack with no layer, for an unknown cause. So the zero of these shifts is unsure by about that much, and those from the blank were mostly more negative than the measured ones. This layer's mean shift is negative from the blank and positive from the stack with no layer, so the calculation doesn't show which way it moves a threshold.", "threshold_shift_of_all_cells_V": {"mean": -0.205, "standard_error": 0.066, "cells": 126, "mean_from_the_stack_with_no_layer": 0.056}, "r2SCAN": {"vacuum_step_hafnia_less_silica_eV": -0.989, "slab_gap_eV": 3.502, "highest_filled_state_shares": {"O": 0.95, "Si": 0.0, "Hf": 0.04, "Nb": 0.0, "Sc": 0.0}, "lowest_empty_state_shares": {"O": 0.33, "Si": 0.0, "Hf": 0.03, "Nb": 0.63, "Sc": 0.0}, "threshold_shift_V": -0.599, "largest_force_left_eV_per_angstrom": 0.094, "dopants": {"Nb": {"effective_coordination_number": 4.69, "oxygen_bond_angstrom": 1.915, "share_of_its_oxygens_on_Si": 0.23, "share_of_its_oxygens_on_Hf": 0.36}, "Sc": {"effective_coordination_number": 4.9, "oxygen_bond_angstrom": 2.079, "share_of_its_oxygens_on_Si": 0.09, "share_of_its_oxygens_on_Hf": 0.73}}, "Si_O_Si_bridges": 45, "oxygens_on_one_Si": 6, "O_O_bonds": 0}, "structure_from_the_learned_potentials": {"cell_angstrom": [10.5, 10.5, 29.0], "elements": "O Si O O Si O O O O O O O Si Si O O Si Si O O Si O O O O O O Si Si O Si Si O Si Si Si O Si O O O Si Si O O O O O Si Si O O Si Si O O O O O O Si O O O O Si O O O O Si O O O O Hf O O Hf O O O O O O O Hf O O O O O O Hf O O O O Hf O O O Hf Hf O O Hf Hf O O O O O O O O Hf O Hf O Hf Hf O Hf O Hf O Hf O Hf Hf O Hf O O Hf O Hf Hf O O Hf O Hf O O O Nb O O Nb O Sc O O O O O Nb Nb O O O O Sc O Nb Nb O O", "tags": "11101010001001110000010010011111101100010101111100010010000101001011001012222211221111222121212211221211112221111112122212222121211121212221121111111111111111111111111111", "positions_angstrom": [[1.087, 2.932, 11.454], [1.984, 6.373, 10.618], [0.188, 0.938, 10.098], [10.174, 3.996, 5.0], [8.202, 9.165, 12.484], [6.128, 1.006, 5.478], [5.51, 1.395, 9.935], [4.032, 7.667, 8.101], [0.287, 7.834, 7.316], [8.171, 8.088, 7.666], [3.0, 0.096, 14.496], [9.475, 1.37, 5.391], [5.433, 10.312, 6.372], [2.975, 4.025, 9.205], [9.904, 8.681, 9.663], [9.251, 7.98, 12.164], [9.619, 8.668, 8.066], [2.504, 10.096, 6.634], [2.319, 4.42, 5.379], [2.261, 8.677, 5.832], [0.765, 8.012, 5.772], [6.902, 7.146, 9.702], [1.303, 0.606, 6.261], [10.314, 9.224, 5.161], [0.454, 6.669, 10.967], [5.412, 8.695, 6.055], [7.575, 3.194, 5.302], [10.125, 3.624, 11.198], [4.464, 0.509, 10.844], [4.084, 4.106, 10.411], [6.583, 7.016, 11.277], [9.09, 1.075, 10.529], [10.067, 4.142, 9.654], [4.936, 7.294, 6.797], [4.195, 5.034, 11.782], [1.577, 1.78, 10.402], [6.409, 2.52, 7.604], [6.594, 1.3, 8.666], [6.242, 6.45, 7.244], [2.169, 2.613, 9.135], [8.523, 5.543, 8.224], [10.472, 8.2, 11.118], [10.264, 0.127, 6.045], [8.083, 1.147, 9.257], [8.979, 2.475, 11.33], [6.584, 7.531, 19.751], [5.139, 6.343, 11.494], [4.888, 0.411, 12.42], [9.132, 2.937, 5.709], [0.816, 5.0, 5.632], [6.099, 10.469, 7.855], [2.532, 7.807, 10.109], [6.217, 2.586, 5.979], [9.75, 4.507, 8.098], [9.88, 4.622, 12.438], [9.269, 3.171, 7.313], [0.504, 5.069, 7.23], [4.152, 6.164, 5.921], [0.719, 6.55, 5.068], [2.868, 0.953, 10.936], [3.755, 4.588, 6.151], [9.86, 0.398, 16.423], [2.544, 9.824, 8.226], [3.454, 4.271, 7.715], [1.027, 9.133, 11.895], [7.463, 6.754, 8.237], [6.771, 8.459, 12.083], [8.529, 10.423, 11.524], [3.888, 0.28, 6.231], [4.923, 3.544, 5.653], [3.392, 8.74, 9.128], [9.679, 10.195, 7.508], [3.876, 7.715, 20.276], [2.743, 2.45, 21.98], [0.017, 2.442, 22.175], [4.147, 7.691, 22.47], [2.775, 0.693, 23.931], [8.027, 0.694, 23.931], [10.446, 4.162, 18.759], [1.043, 2.515, 18.312], [0.011, 5.938, 22.179], [8.021, 4.192, 23.946], [3.74, 9.49, 18.409], [6.265, 2.36, 18.241], [3.735, 2.358, 18.421], [4.103, 5.946, 18.366], [9.394, 4.188, 22.47], [2.771, 4.19, 23.94], [0.336, 0.687, 23.99], [7.32, 4.049, 13.885], [2.735, 5.936, 21.983], [6.093, 9.595, 14.801], [7.984, 5.936, 21.985], [7.774, 5.948, 19.965], [7.994, 2.452, 21.984], [0.018, 9.436, 22.171], [4.028, 8.131, 16.357], [6.564, 4.385, 19.639], [1.485, 2.441, 23.562], [8.024, 7.689, 23.935], [1.26, 0.668, 20.063], [5.583, 7.696, 24.0], [5.04, 7.841, 18.4], [10.292, 0.779, 18.561], [0.993, 5.862, 18.323], [9.114, 4.238, 20.334], [4.147, 4.192, 22.47], [6.736, 2.444, 23.567], [5.264, 9.441, 22.178], [8.831, 5.859, 18.171], [9.086, 0.804, 20.302], [6.853, 4.695, 16.349], [9.124, 7.567, 20.322], [3.855, 4.166, 20.232], [5.714, 2.097, 14.593], [0.333, 7.69, 23.995], [4.937, 3.981, 18.353], [5.587, 0.692, 23.992], [9.399, 7.687, 22.467], [5.58, 4.192, 23.999], [7.692, 9.474, 19.844], [4.153, 0.694, 22.466], [2.772, 7.689, 23.937], [6.731, 5.942, 23.57], [5.268, 2.445, 22.177], [7.67, 2.465, 19.794], [5.26, 5.944, 22.184], [2.397, 9.481, 19.915], [2.742, 9.44, 21.982], [2.545, 5.97, 19.795], [2.83, 9.742, 16.495], [1.339, 4.209, 20.204], [1.484, 9.437, 23.562], [1.167, 8.978, 15.061], [7.994, 9.44, 21.983], [2.422, 2.433, 19.902], [0.33, 4.188, 23.996], [9.404, 0.689, 22.465], [6.734, 9.441, 23.564], [3.857, 0.68, 20.333], [9.233, 9.472, 18.617], [1.48, 5.936, 23.566], [6.588, 0.732, 20.132], [5.114, 0.73, 18.614], [1.304, 9.732, 17.884], [9.309, 5.527, 15.196], [9.376, 7.923, 16.534], [4.938, 0.461, 14.41], [4.41, 0.501, 16.478], [6.388, 7.289, 16.86], [8.454, 5.356, 13.461], [4.596, 4.116, 13.041], [10.295, 7.654, 18.607], [8.637, 9.592, 14.009], [6.275, 9.555, 18.335], [4.404, 9.542, 10.108], [4.086, 8.202, 13.669], [4.897, 5.905, 14.79], [5.466, 4.039, 14.844], [7.932, 6.187, 16.376], [4.448, 3.794, 16.321], [7.305, 6.896, 14.529], [1.357, 7.77, 19.91], [2.008, 5.282, 9.467], [2.33, 9.093, 13.337], [9.066, 2.514, 18.363], [5.354, 7.668, 14.932], [9.832, 9.37, 15.486], [2.745, 5.8, 11.929], [7.606, 5.946, 11.878]]}, "structure_after_r2SCAN": {"cell_angstrom": [10.5, 10.5, 29.0], "elements": "O Si O O Si O O O O O O O Si Si O O Si Si O O Si O O O O O O Si Si O Si Si O Si Si Si O Si O O O Si Si O O O O O Si Si O O Si Si O O O O O O Si O O O O Si O O O O Si O O O O Hf O O Hf O O O O O O O Hf O O O O O O Hf O O O O Hf O O O Hf Hf O O Hf Hf O O O O O O O O Hf O Hf O Hf Hf O Hf O Hf O Hf O Hf Hf O Hf O O Hf O Hf Hf O O Hf O Hf O O O Nb O O Nb O Sc O O O O O Nb Nb O O O O Sc O Nb Nb O O", "tags": "11101010001001110000010010011111101100010101111100010010000101001011001012222211221111222121212211221211112221111112122212222121211121212221121111111111111111111111111111", "positions_angstrom": [[1.097, 2.874, 11.445], [1.977, 6.413, 10.662], [0.185, 0.984, 9.955], [10.174, 3.996, 5.0], [8.129, 9.26, 12.395], [6.128, 1.006, 5.478], [5.493, 1.434, 9.903], [4.032, 7.667, 8.101], [0.287, 7.834, 7.316], [8.171, 8.088, 7.666], [2.898, 0.593, 14.24], [9.475, 1.37, 5.391], [5.433, 10.312, 6.372], [2.976, 4.077, 9.206], [9.811, 8.591, 9.659], [9.236, 8.073, 12.273], [9.619, 8.668, 8.066], [2.504, 10.096, 6.634], [2.319, 4.42, 5.379], [2.261, 8.677, 5.832], [0.765, 8.012, 5.772], [6.776, 7.215, 9.609], [1.303, 0.606, 6.261], [10.314, 9.224, 5.161], [0.474, 6.746, 11.084], [5.412, 8.695, 6.055], [7.575, 3.194, 5.302], [10.147, 3.593, 11.181], [4.473, 0.535, 10.799], [4.134, 4.182, 10.345], [6.576, 7.09, 11.19], [9.106, 1.099, 10.436], [10.093, 4.131, 9.644], [4.936, 7.294, 6.797], [4.22, 5.081, 11.726], [1.57, 1.767, 10.349], [6.409, 2.52, 7.604], [6.594, 1.3, 8.666], [6.242, 6.45, 7.244], [2.247, 2.618, 9.155], [8.523, 5.543, 8.224], [10.398, 8.251, 11.135], [10.264, 0.127, 6.045], [8.095, 1.212, 9.184], [8.999, 2.453, 11.309], [6.099, 7.935, 19.432], [5.177, 6.383, 11.515], [4.842, 0.548, 12.364], [9.132, 2.937, 5.709], [0.816, 5.0, 5.632], [6.099, 10.469, 7.855], [2.543, 7.835, 10.133], [6.217, 2.586, 5.979], [9.75, 4.507, 8.098], [9.943, 4.61, 12.401], [9.269, 3.171, 7.313], [0.504, 5.069, 7.23], [4.152, 6.164, 5.921], [0.719, 6.55, 5.068], [2.803, 0.855, 10.947], [3.755, 4.588, 6.151], [9.538, 0.935, 16.055], [2.544, 9.824, 8.226], [3.454, 4.271, 7.715], [0.878, 9.37, 11.684], [7.463, 6.754, 8.237], [6.727, 8.566, 11.918], [8.535, 10.395, 11.326], [3.888, 0.28, 6.231], [4.923, 3.544, 5.653], [3.395, 8.74, 9.123], [9.679, 10.195, 7.508], [3.388, 8.139, 19.919], [2.224, 2.88, 21.624], [-0.502, 2.872, 21.819], [3.628, 8.121, 22.114], [2.256, 1.123, 23.575], [7.508, 1.124, 23.575], [9.98, 4.613, 18.388], [0.568, 2.958, 17.945], [-0.508, 6.368, 21.823], [7.502, 4.623, 23.59], [3.266, 9.896, 18.058], [5.796, 2.774, 17.966], [3.263, 2.76, 18.087], [3.634, 6.342, 18.035], [8.875, 4.619, 22.114], [2.252, 4.62, 23.585], [-0.183, 1.117, 23.634], [7.307, 4.311, 13.663], [2.216, 6.366, 21.627], [5.846, 9.782, 14.692], [7.465, 6.366, 21.629], [7.328, 6.387, 19.606], [7.475, 2.882, 21.629], [-0.501, 9.867, 21.815], [3.634, 8.478, 16.014], [6.1, 4.831, 19.312], [0.966, 2.871, 23.206], [7.505, 8.119, 23.58], [0.785, 1.042, 19.598], [5.064, 8.126, 23.644], [4.587, 8.238, 18.075], [9.792, 1.234, 18.164], [0.581, 6.29, 17.962], [8.637, 4.657, 19.976], [3.628, 4.623, 22.114], [6.217, 2.874, 23.211], [4.745, 9.871, 21.822], [8.458, 6.34, 17.877], [8.611, 1.23, 19.935], [6.714, 5.056, 16.066], [8.628, 8.052, 19.972], [3.355, 4.576, 19.906], [5.814, 2.341, 14.608], [-0.186, 8.12, 23.639], [4.47, 4.394, 18.1], [5.068, 1.123, 23.637], [8.88, 8.117, 22.111], [5.061, 4.623, 23.643], [7.244, 9.876, 19.491], [3.634, 1.124, 22.11], [2.253, 8.119, 23.582], [6.212, 6.372, 23.214], [4.749, 2.875, 21.821], [7.212, 2.89, 19.458], [4.741, 6.374, 21.828], [1.926, 9.866, 19.564], [2.222, 9.87, 21.626], [2.059, 6.386, 19.439], [2.466, 10.105, 16.108], [0.851, 4.632, 19.842], [0.965, 9.867, 23.206], [0.97, 9.55, 14.625], [7.474, 9.87, 21.627], [1.922, 2.837, 19.535], [-0.189, 4.618, 23.64], [8.885, 1.119, 22.109], [6.215, 9.871, 23.208], [3.35, 1.087, 20.0], [8.748, 9.92, 18.209], [0.961, 6.367, 23.21], [6.128, 1.134, 19.82], [4.667, 1.132, 18.344], [0.815, 9.975, 17.379], [9.149, 5.906, 15.014], [9.105, 8.314, 16.191], [4.871, 0.795, 14.384], [4.153, 0.85, 16.244], [5.99, 7.591, 16.598], [8.531, 5.517, 13.268], [4.619, 4.109, 12.929], [9.866, 8.099, 18.244], [8.414, 9.91, 13.853], [5.81, 9.945, 18.019], [4.412, 9.565, 10.086], [3.787, 8.494, 13.339], [4.71, 6.137, 14.475], [5.437, 4.278, 14.721], [7.637, 6.691, 16.011], [4.226, 4.126, 16.05], [7.053, 7.232, 14.263], [0.869, 8.18, 19.597], [1.98, 5.313, 9.499], [2.378, 9.785, 12.821], [8.587, 2.945, 18.005], [4.985, 7.922, 14.638], [9.694, 9.825, 15.262], [2.765, 5.794, 11.922], [7.732, 6.091, 11.644]]}, "run_times": ["melt and quench of 2 cells with the learned potential PET-MAD, 64 runs (170 atoms): 2,147 to 6,907 s each on 4 vCPUs (AMD EPYC, Intel Xeon).", "r²SCAN relaxation, 126 runs (170 atoms): 148 to 974 s each on 16 vCPUs (AMD EPYC, Intel Xeon).", "HSE06 single point, 4 runs (170 atoms): 543 to 800 s each on 16 vCPUs (AMD EPYC, Intel Xeon)."]}